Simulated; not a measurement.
{"formula": "Ba2CeNpO6", "space_group": "Fm-3m", "property": "electric field gradients and quadrupole couplings", "method": {"name": "r²SCAN+U (U = 1 eV on Ce and 1 eV on Np)", "program": "dft", "known_error": "In our tests on 74 crystals, none a known magnet or with a U, 83 quadrupole couplings lay typically 10% from the measured ones, but small ones can be far off, and in four salts with nearly degenerate d orbitals Fe's Mössbauer splittings were mostly 1.6 to 3 times too large."}, "notes": ["The gradients are for atoms at rest. Vzz is the tensor's principal value of largest size. A coupling is the size of eQVzz/h, for the isotope's tabulated quadrupole moment Q (Stone, IAEA, INDC(NDS)-0833, 2021).", "Spin–orbit coupling is left out, which can move the gradients at and beside Ce and Np. In our tests it moved some heavy elements' by next to nothing, and Bi's in Bi₂Se₃ by over half.", "The gradients are those of the magnetic state, whose order, uneven filling of the orbitals or slight distortion can give a site a gradient or an asymmetry that the structure's symmetry forbids. Where it makes a site's atoms differ, the largest is given. An NQR line leaves out the hyperfine field of that order, which would split it.", "The remaining notes are on the crystal's structure and ground state.", "The ground state's moments on neptunium are the spins alone, without the orbital moments that spin–orbit coupling brings. The real moments on neptunium, and their order, may be quite different, or they may vanish.", "In our tests on UO₂, CeO₂ and CeF₃, the gap in r²SCAN+U was about 1 to 3 eV too narrow (against the measured gaps in Chen and Kaltsoyannis, J. Phys. Chem. C 126, 11426, 2022; Lukens et al., Chemical Science, 2023; and Itoh et al., Journal of Luminescence, 2009).", "With spin–orbit coupling a gap in r²SCAN+U is usually too narrow, so it needn't be nearer the real one than the gap without.", "r²SCAN+U can choose the wrong magnetic order, or give one to a crystal that really has none."], "caution": "The crystal's structure or ground state is in some doubt; see the notes after the results.", "structure": {"cell": {"a": 8.887}, "sites": [["Ba", "8c", 0.25, 0.25, 0.25], ["Ce", "4a", 0, 0, 0], ["Np", "4b", 0.5, 0.5, 0.5], ["O", "24e", 0.2507, 0, 0]], "relaxed_in": "r²SCAN+U (U = 1 eV on Ce and 1 eV on Np)", "starting_structure": "a guess, made by putting other elements into another crystal's structure, and relaxing or resizing it with learned potentials"}, "values": {"sites": {"Ba": {"Vzz_1e21_V_per_m2": 0.0}, "Ce": {"Vzz_1e21_V_per_m2": 0.0}, "Np": {"Vzz_1e21_V_per_m2": 0.0}, "O": {"Vzz_1e21_V_per_m2": -2.07, "asymmetry": 0.0, "Vzz_axis": "along ⟨100⟩ (along its bonds to Ce and Np)", "isotope": "17O", "quadrupole_coupling_size_MHz": 1.28, "highest_NQR_line_MHz": 0.384}}}, "ground_state": {"method": "r²SCAN+U", "program": "dft", "energy_above_hull_meV_per_atom": 45, "magnetic_order": "ferromagnetic", "kind_of_order_is_decided_in_this_method": false}, "notes_on_the_results": {"notes": ["Among the atoms of O, Vzz lies along 3 different directions.", "By Löwdin's projections, O's p orbital along the axis of Vzz holds 1.59 electrons, and the two across it 1.65 each on average. These counts move charge from anions to cations, so they compare only between sites with like neighbours, and to about 0.03 electron. In our tests an imbalance of under 0.2 electron followed the gradient poorly.", "The remaining notes are on the crystal's structure and ground state.", "The magnetic order is undecided, since the lowest states are too close to rank with confidence.", "The gap depends on the order: in r²SCAN+U and on the same k-points, another state, with opposed spins and no net moment, has a gap that is 0.10 eV wider.", "The electrons with a U may settle in several states, and this is the lowest that a search found in this cell."]}, "run_times": {"this_property": ["r²SCAN+U single point with electric field gradients (10 atoms, 6×6×6 k-mesh, spin-polarised): 44 s on 4 vCPUs (Intel Xeon).", "r²SCAN+U single point (10 atoms, 6×6×6 k-mesh, spin-polarised): 37 s on 4 vCPUs (Intel Xeon).", "Together these used 5.4 vCPU-minutes."]}}